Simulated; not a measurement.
{"formula": "VMo2NiP4", "space_group": "P-3m1", "property": "magnetic ground state among collinear orders", "method": {"name": "r²SCAN", "program": "dft", "known_error": "On metals of V to Ni other than oxides and halides in our tests, it told rightly whether a magnet has a net moment or is an antiferromagnet in 82 of 96, made strong magnets' net moments 14% too large on average, and gave moments to 13 of 22 that have no magnetic order. Its competing phases and elements may have used any of our builds. Put on one zero, their energies agreed within 0.13 meV per atom in nine of ten, but about one magnetic run in fifty ended in another state."}, "notes": ["The moments are spins alone, and a site's is that within a sphere whose radius is about 0.4 of its atom's shortest bond.", "Plain r²SCAN's moments in the antiferromagnetic metals that we tested were about right where the measured ones are large, but 1 to 2 μB too high where those are about 2 μB or less. Plain r²SCAN also gives moments, small or large, to many metals that have no magnetic order."], "caution": "Some of these results are doubtful; see the notes after them.", "structure": {"cell": {"a": 3.274, "c": 11.849}, "sites": [["V", "1a", 0, 0, 0], ["Mo", "2c", 0, 0, 0.2618], ["Ni", "1b", 0, 0, 0.5], ["P", "2d", "1/3", "2/3", 0.1275], ["P", "2d", "1/3", "2/3", 0.3919]], "relaxed_in": "r²SCAN", "starting_structure": "a calculated one from the Open Quantum Materials Database"}, "values": {"magnetic_order": "antiferromagnetic", "kind_of_order_is_decided_in_this_method": true, "net_moment_μB_per_formula_unit": 0.0, "site_moments_μB": {"V": [0.89, -0.89]}, "list_of_orders": [{"order": "spins opposed in 2/3 of the V–V pairs at 3.26 Å and none at 11.88 Å", "energy_meV_per_magnetic_atom": -18.1}, {"order": "the ground state's order (spins opposed in 2/3 of the V–V pairs at 3.26 Å and all at 11.88 Å)", "energy_meV_per_magnetic_atom": -18.1}, {"order": "spins opposed in 2/3 of the V–V pairs at 3.26 Å and half at 11.88 Å", "energy_meV_per_magnetic_atom": -18.0}, {"order": "parallel spins (0.4 μB on V)", "energy_meV_per_magnetic_atom": 0}]}, "ground_state": {"method": "r²SCAN", "program": "dft", "energy_above_hull_meV_per_atom": 4}, "notes_on_the_results": {"notes": ["By their coarse meshes of k-points, the list's energies can be several meV off.", "Spins are opposed in 2/3 of the V–V pairs at 3.27 Å. The spins form alternating (011) layers, 2.8 Å apart.", "This is the lowest state found from six collinear starts. The list's distances and energies, per V, are from rougher runs with fewer k-points, on the structure relaxed from parallel spins. With the two compared states relaxed and with the full k-points, this state lies 23 meV per V below parallel spins. The list leaves out further states, from +1.5 up."]}}